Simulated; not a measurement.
{"formula": "Sc2Ni12Si7", "space_group": "P-3", "property": "plasma frequency and Fermi velocity", "method": {"name": "r²SCAN", "program": "The DFT code and BoltzTraP2 26.3.1", "known_error": "In our tests on 28 metals, its plasma frequencies missed the measured ones by 13% in the median and were mostly too high, most of all in the magnets Fe and FeSn, at 1.7 and 2.6 times the measured."}, "notes": ["BoltzTraP2 interpolated the bands from 400 irreducible k-points. The sums over the Fermi surface are at 300 K, without spin–orbit coupling. The plasma frequency is Drude's, unscreened. All electrons are taken to have one mean free path λ, which isn't calculated. Correlations that make electrons heavier are left out."], "structure": {"cell": {"a": 9.22, "c": 3.476}, "sites": [["Sc", "2d", "1/3", "2/3", 0.2524], ["Ni", "6g", 0.0573, 0.4376, 0.7483], ["Ni", "6g", 0.1134, 0.2612, 0.2476], ["Si", "1a", 0, 0, 0], ["Si", "6g", 0.1193, 0.7093, 0.7501]], "relaxed_in": "r²SCAN", "starting_structure": "a calculated one from the Alexandria database"}, "values": {"plasma_frequency_eV": 2.37, "rms_fermi_velocity_1e5_m_per_s": 3.09, "resistivity_times_mean_free_path_1e-16_ohm_m2": 28.3, "lowest_plasma_frequency_eV": 2.16, "highest_plasma_frequency_eV": 2.75, "resistivity_times_mean_free_path_along_best_axis_1e-16_ohm_m2": 22.0, "resistivity_times_mean_free_path_along_worst_axis_1e-16_ohm_m2": 32.9}, "ground_state": {"method": "r²SCAN", "program": "dft", "energy_above_hull_meV_per_atom": 12, "magnetic_order": "none"}, "notes_on_the_results": {"notes": ["The plasma frequency is 2.16 eV in the ab plane and 2.75 along c, with a root mean square of 2.37. On their own k-mesh, these sums have 0.27 states per eV and atom at the Fermi level.", "The resistivity times λ is 32.9 × 10⁻¹⁶ Ω m² in the ab plane and 22.0 along c, with a harmonic mean of 28.3."]}, "run_times": {"this_property": ["r²SCAN single point with band energies, 5 runs (21 atoms, 192 k-points): from 11 s (bands at 59 k-points) to 56 s (bands at 400 k-points) on 16 vCPUs, summing to 3.3 min.", "BoltzTraP2, band interpolation and Boltzmann transport, 3 runs (21 atoms, 9 bands): from 4 s (59 irreducible k-points) to 4 s (400 irreducible k-points) on 4 vCPUs (AMD EPYC), summing to 12 s.", "Together these used 53 vCPU-minutes."]}}